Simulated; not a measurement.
{"formula": "Y2ScZrSb2", "space_group": "Immm", "property": "plasma frequency and Fermi velocity", "method": {"name": "r²SCAN+rVV10", "program": "The DFT code and BoltzTraP2 26.3.1", "known_error": "In our tests on 28 metals, its plasma frequencies missed the measured ones by 13% in the median and were mostly too high, most of all in the magnets Fe and FeSn, at 1.7 and 2.6 times the measured."}, "notes": ["BoltzTraP2 interpolated the bands from 571 irreducible k-points. The sums over the Fermi surface are at 300 K, without spin–orbit coupling, averaged over magnetic domains. The plasma frequency is Drude's, unscreened. All electrons are taken to have one mean free path λ, which isn't calculated. Correlations that make electrons heavier are left out.", "These are the figures of the magnetic order that is given, and can change much with that order.", "The remaining notes are on the crystal's structure and ground state.", "r²SCAN+rVV10 can give a metal moments that are too large, or that the real one lacks, and can choose the wrong order."], "structure": {"cell": {"a": 4.296, "b": 4.339, "c": 16.403}, "sites": [["Y", "4i", 0, 0, 0.324], ["Sc", "2b", 0, 0.5, 0.5], ["Zr", "2d", 0.5, 0, 0.5], ["Sb", "4i", 0, 0, 0.1324]], "relaxed_in": "r²SCAN+rVV10", "starting_structure": "a calculated one from the Open Quantum Materials Database"}, "values": {"plasma_frequency_eV": 2.27, "rms_fermi_velocity_1e5_m_per_s": 2.59, "resistivity_times_mean_free_path_1e-16_ohm_m2": 27.2, "lowest_plasma_frequency_eV": 1.94, "highest_plasma_frequency_eV": 2.49, "resistivity_times_mean_free_path_along_best_axis_1e-16_ohm_m2": 22.9, "resistivity_times_mean_free_path_along_worst_axis_1e-16_ohm_m2": 35.8}, "ground_state": {"method": "r²SCAN+rVV10", "program": "dft", "energy_above_hull_meV_per_atom": 27, "magnetic_order": "antiferromagnetic"}, "notes_on_the_results": {"notes": ["The plasma frequency is 2.49 eV along b, 2.35 along a and 1.94 along c, with a root mean square of 2.27. On their own k-mesh, these sums have 0.75 states per eV and atom at the Fermi level.", "The resistivity times λ is 22.9 × 10⁻¹⁶ Ω m² along b, 25.7 along a and 35.8 along c, with a harmonic mean of 27.2."]}, "run_times": {"this_property": ["r²SCAN+rVV10 single point with band energies, 5 runs (12 atoms, 288 k-points, spin-polarised): from 59 s (bands at 92 k-points) to 2.2 min (bands at 571 k-points) on 16 vCPUs (AMD EPYC), summing to 7.6 min.", "BoltzTraP2, band interpolation and Boltzmann transport, 3 runs (12 atoms, 14 bands): from 4 s (92 irreducible k-points) to 4 s (571 irreducible k-points) on 4 vCPUs (Intel Xeon), summing to 12 s.", "Together these used 2.0 vCPU-hours."]}}